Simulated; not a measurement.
{"formula": "CsRbH2Cl4", "space_group": "I422", "property": "band gap", "method": {"name": "HSE06, without phonons or spin–orbit coupling, but for the values that name the coupling", "program": "dft"}, "values": {"band_gap_eV": 6.8, "gap_type": "direct", "valence_top_at": "Γ", "conduction_bottom_at": "Γ", "least_direct_gap_eV": 6.8, "band_gap_with_spin_orbit_eV": 6.75}, "structure": {"cell": {"a": 7.171, "c": 8.509}, "sites": [["Cs", "2a", 0, 0, 0], ["Rb", "2b", 0, 0, 0.5], ["H", "4d", 0, 0.5, 0.25], ["Cl", "8j", 0.1534, 0.6534, 0.25]], "relaxed_in": "r²SCAN+rVV10", "starting_structure": "a calculated one from the Open Quantum Materials Database"}, "ground_state": {"method": "r²SCAN+rVV10", "program": "dft", "energy_above_hull_meV_per_atom": 11, "band_gap_eV": 6.07, "magnetic_order": "none"}, "notes_on_the_results": {"notes": ["The gap with spin–orbit coupling is HSE06's, less the 0.05 eV that the coupling takes from the gap in r²SCAN on this structure."], "on_the_method": {"known_error": "In our tests on 19 halides to which it gave over 6 eV, HSE06 was 2 eV narrower than the measured gap on average."}}, "run_times": {"this_property": ["HSE06 single point with band energies (8 atoms, 3×3×3 k-mesh, bands at 4 k-points): 10 s on 16 vCPUs (Intel Xeon).", "r²SCAN single point, 2 runs (8 atoms): 4 s (75 k-points) and 14 s (192 k-points) on 4 vCPUs.", "r²SCAN single point with band energies, 4 runs (8 atoms, 75 k-points): from 8 s (bands at 36 k-points) to 10 s (bands at 4 k-points) on 4 vCPUs (Intel Xeon), summing to 38 s.", "r²SCAN+SOC single point with band energies (8 atoms, 75 k-points, with a search for the band edges over many further k-points): 23 s on 16 vCPUs (Intel Xeon).", "Together these used 13 vCPU-minutes.", "Of these, the runs added for a study of the band edges with spin–orbit coupling (methods run: r²SCAN, r²SCAN+SOC) used 9.9 vCPU-minutes.", "A calculation may also rest on runs that weren't added for it."]}}